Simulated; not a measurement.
{"material": "amorphous Al₀.₇Mg₀.₃O₁.₃₅ on 4H-SiC", "family": "amorphous insulators on GaN and silicon carbide", "design": {"channel": "4H-SiC", "host": "Al", "guest": "Mg", "share": 0.3, "nitrogen": 0}, "what": "one periodic stack of amorphous Al₀.₇Mg₀.₃O₁.₃₅ and 4H-SiC(0001), with two interfaces", "formula": "Al34Mg15C120H24O78Si120", "method": "Quenched from the melt with the learned potential PET-MAD, and partly relaxed in r²SCAN with the channel's inner planes held. The barriers use this stack's line-up, HSE06 edges for the channel, and dielectric-dependent PBE0 edges for the vibrating glass. The channel is two mirrored halves, whose backs are capped with hydrogen and face each other across a gap.", "check_against_measurements": {"summary": "Barriers for holes were compared with 18 photoemission values from three groups, mostly of simple oxides on GaN. A change of insulator within one group's values was 0.63 eV off, against 1.03 eV for predicting no change, but among the metal oxides alone it was hardly better than predicting no change. Barriers for electrons failed the same check (1.6 eV off, no better than no change), and oxynitrides, the interface's own dipole and the other properties are unchecked.", "properties": {"barrier for holes": {"bar": "missed, with an error in a change of 0.63 eV, where 0.5 was allowed and predicting no change gives 1.03", "least_change_taken_as_resolved": "0.65 eV"}}, "failed": {"barrier for electrons": "an error in a change of 1.63 eV, against a bar of 0.50 and 1.60 for predicting no change"}}, "caveats": ["The hybrid's gaps of these glasses can miss those of real films by about 2 eV either way. Silica's is 9.9 eV against a measured 8.9 (Afanas'ev and Stesmans, 2000), and MgO's barriers on GaN are 2.3 eV for holes and 0.1 for electrons, against a measured 1.2 and 2.8 (Supardan and colleagues, 2019)."], "caution": "Some of these results are doubtful; see the notes after them.", "against_photoemission": "This very pair wasn't compared. In the check's Al₂O₃ on 4H-SiC, the insulator's conduction edge over the channel's valence edge is 0.82 eV below one group's measured value, and the barrier for holes is 0.71 eV above one group's measured value. This design may miss by another amount.", "quench_ps": 13.8, "barriers_ev": {"electrons": 1.366, "holes": 2.453}, "r2scan_gap_at_one_k_point_ev": 2.518, "largest_force_left_ev_angstrom": 0.076, "structure_from_learned_potential": {"lattice_angstrom": [[9.228, 5.328, 0.0], [-9.228, 5.328, 0.0], [0.0, 0.0, 44.679]], "sites_fractional": [["Si", 0.0044, 0.5058, 0.6143], ["Si", 0.1654, 0.8368, 0.6144], ["Si", 0.9997, 0.0044, 0.6108], ["Si", 0.1678, 0.336, 0.6119], ["Si", 0.3355, 0.6689, 0.614], ["Si", 0.3358, 0.1687, 0.6127], ["Si", 0.4998, 0.5023, 0.6125], ["Si", 0.6651, 0.8372, 0.6127], ["Si", 0.503, 0.0092, 0.6155], ["Si", 0.6717, 0.3402, 0.6132], ["Si", 0.8373, 0.6764, 0.6134], ["Si", 0.8358, 0.1716, 0.6129], ["C", 0.1695, 0.6713, 0.6005], ["C", 0.3346, 0.0015, 0.6003], ["C", 0.1694, 0.1697, 0.5987], ["C", 0.3338, 0.503, 0.5987], ["C", 0.4995, 0.839, 0.6007], ["C", 0.5022, 0.3361, 0.5994], ["C", 0.6672, 0.6704, 0.5995], ["C", 0.8318, 0.003, 0.5987], ["C", 0.6689, 0.1711, 0.5996], ["C", 0.8378, 0.5073, 0.6004], ["C", 0.0027, 0.8388, 0.5983], ["C", 0.0012, 0.3379, 0.5993], ["Si", 0.1671, 0.6674, 0.5575], ["Si", 0.3335, 0.9998, 0.5574], ["Si", 0.1675, 0.1671, 0.5565], ["Si", 0.3332, 0.5006, 0.5567], ["Si", 0.4996, 0.8346, 0.5574], ["Si", 0.5003, 0.3336, 0.5569], ["Si", 0.6668, 0.6673, 0.557], ["Si", 0.8325, 0.0002, 0.5565], ["Si", 0.6668, 0.167, 0.5571], ["Si", 0.8343, 0.5013, 0.5573], ["Si", 0.0006, 0.834, 0.5566], ["Si", 1.0, 0.3344, 0.5569], ["C", 0.1667, 0.5, 0.543], ["C", 0.3333, 0.8333, 0.543], ["C", 0.1667, 1.0, 0.543], ["C", 0.3333, 0.3333, 0.543], ["C", 0.5, 0.6667, 0.543], ["C", 0.5, 0.1667, 0.543], ["C", 0.6667, 0.5, 0.543], ["C", 0.8333, 0.8333, 0.543], ["C", 0.6667, 1.0, 0.543], ["C", 0.8333, 0.3333, 0.543], ["C", 0.0, 0.6667, 0.543], ["C", 0.0, 0.1667, 0.543], ["Si", 0.1667, 0.5, 0.5007], ["Si", 0.3333, 0.8333, 0.5007], ["Si", 0.1667, 1.0, 0.5007], ["Si", 0.3333, 0.3333, 0.5007], ["Si", 0.5, 0.6667, 0.5007], ["Si", 0.5, 0.1667, 0.5007], ["Si", 0.6667, 0.5, 0.5007], ["Si", 0.8333, 0.8333, 0.5007], ["Si", 0.6667, 1.0, 0.5007], ["Si", 0.8333, 0.3333, 0.5007], ["Si", 0.0, 0.6667, 0.5007], ["Si", 0.0, 0.1667, 0.5007], ["C", 0.1667, 0.6667, 0.4865], ["C", 0.3333, 0.0, 0.4865], ["C", 0.1667, 0.1667, 0.4865], ["C", 0.3333, 0.5, 0.4865], ["C", 0.5, 0.8333, 0.4865], ["C", 0.5, 0.3333, 0.4865], ["C", 0.6667, 0.6667, 0.4865], ["C", 0.8333, 0.0, 0.4865], ["C", 0.6667, 0.1667, 0.4865], ["C", 0.8333, 0.5, 0.4865], ["C", 0.0, 0.8333, 0.4865], ["C", 0.0, 0.3333, 0.4865], ["Si", 0.1667, 0.6667, 0.4443], ["Si", 0.3333, 0.0, 0.4443], ["Si", 0.1667, 0.1667, 0.4443], ["Si", 0.3333, 0.5, 0.4443], ["Si", 0.5, 0.8333, 0.4443], ["Si", 0.5, 0.3333, 0.4443], ["Si", 0.6667, 0.6667, 0.4443], ["Si", 0.8333, 0.0, 0.4443], ["Si", 0.6667, 0.1667, 0.4443], ["Si", 0.8333, 0.5, 0.4443], ["Si", 0.0, 0.8333, 0.4443], ["Si", 0.0, 0.3333, 0.4443], ["C", 1.0, 0.5, 0.4303], ["C", 0.1667, 0.8333, 0.4303], ["C", 0.0, 0.0, 0.4303], ["C", 0.1667, 0.3333, 0.4303], ["C", 0.3333, 0.6667, 0.4303], ["C", 0.3333, 0.1667, 0.4303], ["C", 0.5, 0.5, 0.4303], ["C", 0.6667, 0.8333, 0.4303], ["C", 0.5, 1.0, 0.4303], ["C", 0.6667, 0.3333, 0.4303], ["C", 0.8333, 0.6667, 0.4303], ["C", 0.8333, 0.1667, 0.4303], ["Si", 1.0, 0.5, 0.3879], ["Si", 0.1667, 0.8333, 0.3879], ["Si", 0.0, 0.0, 0.3879], ["Si", 0.1667, 0.3333, 0.3879], ["Si", 0.3333, 0.6667, 0.3879], ["Si", 0.3333, 0.1667, 0.3879], ["Si", 0.5, 0.5, 0.3879], ["Si", 0.6667, 0.8333, 0.3879], ["Si", 0.5, 1.0, 0.3879], ["Si", 0.6667, 0.3333, 0.3879], ["Si", 0.8333, 0.6667, 0.3879], ["Si", 0.8333, 0.1667, 0.3879], ["C", 0.1667, 0.6667, 0.3738], ["C", 0.3333, 0.0, 0.3738], ["C", 0.1667, 0.1667, 0.3738], ["C", 0.3333, 0.5, 0.3738], ["C", 0.5, 0.8333, 0.3738], ["C", 0.5, 0.3333, 0.3738], ["C", 0.6667, 0.6667, 0.3738], ["C", 0.8333, 0.0, 0.3738], ["C", 0.6667, 0.1667, 0.3738], ["C", 0.8333, 0.5, 0.3738], ["C", 0.0, 0.8333, 0.3738], ["C", 0.0, 0.3333, 0.3738], ["H", 0.1667, 0.6667, 0.3499], ["H", 0.3333, 0.0, 0.3499], ["H", 0.1667, 0.1667, 0.3499], ["H", 0.3333, 0.5, 0.3499], ["H", 0.5, 0.8333, 0.3499], ["H", 0.5, 0.3333, 0.3499], ["H", 0.6667, 0.6667, 0.3499], ["H", 0.8333, 0.0, 0.3499], ["H", 0.6667, 0.1667, 0.3499], ["H", 0.8333, 0.5, 0.3499], ["H", 0.0, 0.8333, 0.3499], ["H", 0.0, 0.3333, 0.3499], ["Si", 0.9995, 0.5111, 0.9967], ["Si", 0.1665, 0.8325, 0.9994], ["Si", 0.9971, 0.9998, 0.9993], ["Si", 0.1614, 0.3282, 0.9992], ["Si", 0.3345, 0.6625, 0.9976], ["Si", 0.3323, 0.1672, 0.0013], ["Si", 0.4984, 0.4946, 0.9992], ["Si", 0.6652, 0.8365, 0.0003], ["Si", 0.4964, 0.9982, 0.0033], ["Si", 0.6634, 0.3312, 0.0], ["Si", 0.8264, 0.6639, 0.9989], ["Si", 0.8322, 0.1665, 0.0014], ["C", 0.1692, 0.6675, 0.0128], ["C", 0.3305, 0.9992, 0.0149], ["C", 0.1637, 0.1645, 0.0143], ["C", 0.3308, 0.495, 0.0127], ["C", 0.4975, 0.8311, 0.0143], ["C", 0.4988, 0.3317, 0.0151], ["C", 0.6628, 0.6669, 0.0129], ["C", 0.8325, 0.0002, 0.015], ["C", 0.6655, 0.1656, 0.0145], ["C", 0.8307, 0.5006, 0.0134], ["C", 0.9967, 0.8308, 0.0123], ["C", 0.9983, 0.3381, 0.012], ["Si", 0.1671, 0.6665, 0.0555], ["Si", 0.3324, 0.9996, 0.057], ["Si", 0.1661, 0.1665, 0.0564], ["Si", 0.3327, 0.4989, 0.0556], ["Si", 0.4992, 0.8323, 0.0566], ["Si", 0.4998, 0.3334, 0.0567], ["Si", 0.6661, 0.6666, 0.0559], ["Si", 0.8334, 0.9999, 0.0568], ["Si", 0.6668, 0.1668, 0.0569], ["Si", 0.8333, 0.5005, 0.0558], ["Si", 0.9992, 0.8326, 0.0557], ["Si", 0.0001, 0.3351, 0.0556], ["C", 0.1667, 0.5, 0.0703], ["C", 0.3333, 0.8333, 0.0703], ["C", 0.1667, 1.0, 0.0703], ["C", 0.3333, 0.3333, 0.0703], ["C", 0.5, 0.6667, 0.0703], ["C", 0.5, 0.1667, 0.0703], ["C", 0.6667, 0.5, 0.0703], ["C", 0.8333, 0.8333, 0.0703], ["C", 0.6667, 1.0, 0.0703], ["C", 0.8333, 0.3333, 0.0703], ["C", 0.0, 0.6667, 0.0703], ["C", 0.0, 0.1667, 0.0703], ["Si", 0.1667, 0.5, 0.1127], ["Si", 0.3333, 0.8333, 0.1127], ["Si", 0.1667, 1.0, 0.1127], ["Si", 0.3333, 0.3333, 0.1127], ["Si", 0.5, 0.6667, 0.1127], ["Si", 0.5, 0.1667, 0.1127], ["Si", 0.6667, 0.5, 0.1127], ["Si", 0.8333, 0.8333, 0.1127], ["Si", 0.6667, 1.0, 0.1127], ["Si", 0.8333, 0.3333, 0.1127], ["Si", 0.0, 0.6667, 0.1127], ["Si", 0.0, 0.1667, 0.1127], ["C", 0.1667, 0.6667, 0.1268], ["C", 0.3333, 0.0, 0.1268], ["C", 0.1667, 0.1667, 0.1268], ["C", 0.3333, 0.5, 0.1268], ["C", 0.5, 0.8333, 0.1268], ["C", 0.5, 0.3333, 0.1268], ["C", 0.6667, 0.6667, 0.1268], ["C", 0.8333, 0.0, 0.1268], ["C", 0.6667, 0.1667, 0.1268], ["C", 0.8333, 0.5, 0.1268], ["C", 0.0, 0.8333, 0.1268], ["C", 0.0, 0.3333, 0.1268], ["Si", 0.1667, 0.6667, 0.1691], ["Si", 0.3333, 0.0, 0.1691], ["Si", 0.1667, 0.1667, 0.1691], ["Si", 0.3333, 0.5, 0.1691], ["Si", 0.5, 0.8333, 0.1691], ["Si", 0.5, 0.3333, 0.1691], ["Si", 0.6667, 0.6667, 0.1691], ["Si", 0.8333, 0.0, 0.1691], ["Si", 0.6667, 0.1667, 0.1691], ["Si", 0.8333, 0.5, 0.1691], ["Si", 0.0, 0.8333, 0.1691], ["Si", 0.0, 0.3333, 0.1691], ["C", 1.0, 0.5, 0.183], ["C", 0.1667, 0.8333, 0.183], ["C", 0.0, 0.0, 0.183], ["C", 0.1667, 0.3333, 0.183], ["C", 0.3333, 0.6667, 0.183], ["C", 0.3333, 0.1667, 0.183], ["C", 0.5, 0.5, 0.183], ["C", 0.6667, 0.8333, 0.183], ["C", 0.5, 1.0, 0.183], ["C", 0.6667, 0.3333, 0.183], ["C", 0.8333, 0.6667, 0.183], ["C", 0.8333, 0.1667, 0.183], ["Si", 1.0, 0.5, 0.2254], ["Si", 0.1667, 0.8333, 0.2254], ["Si", 0.0, 0.0, 0.2254], ["Si", 0.1667, 0.3333, 0.2254], ["Si", 0.3333, 0.6667, 0.2254], ["Si", 0.3333, 0.1667, 0.2254], ["Si", 0.5, 0.5, 0.2254], ["Si", 0.6667, 0.8333, 0.2254], ["Si", 0.5, 1.0, 0.2254], ["Si", 0.6667, 0.3333, 0.2254], ["Si", 0.8333, 0.6667, 0.2254], ["Si", 0.8333, 0.1667, 0.2254], ["C", 0.1667, 0.6667, 0.2395], ["C", 0.3333, 0.0, 0.2395], ["C", 0.1667, 0.1667, 0.2395], ["C", 0.3333, 0.5, 0.2395], ["C", 0.5, 0.8333, 0.2395], ["C", 0.5, 0.3333, 0.2395], ["C", 0.6667, 0.6667, 0.2395], ["C", 0.8333, 0.0, 0.2395], ["C", 0.6667, 0.1667, 0.2395], ["C", 0.8333, 0.5, 0.2395], ["C", 0.0, 0.8333, 0.2395], ["C", 0.0, 0.3333, 0.2395], ["H", 0.1667, 0.6667, 0.2635], ["H", 0.3333, 0.0, 0.2635], ["H", 0.1667, 0.1667, 0.2635], ["H", 0.3333, 0.5, 0.2635], ["H", 0.5, 0.8333, 0.2635], ["H", 0.5, 0.3333, 0.2635], ["H", 0.6667, 0.6667, 0.2635], ["H", 0.8333, 0.0, 0.2635], ["H", 0.6667, 0.1667, 0.2635], ["H", 0.8333, 0.5, 0.2635], ["H", 0.0, 0.8333, 0.2635], ["H", 0.0, 0.3333, 0.2635], ["Al", 0.9839, 0.1551, 0.9431], ["Al", 0.1801, 0.5335, 0.6781], ["O", 0.9444, 0.1101, 0.803], ["O", 0.6716, 0.6988, 0.6922], ["O", 0.095, 0.2708, 0.8601], ["O", 0.3398, 0.5217, 0.6959], ["O", 0.0315, 0.4974, 0.8755], ["O", 0.4423, 0.7205, 0.7422], ["O", 0.3772, 0.7768, 0.9055], ["O", 0.8038, 0.2442, 0.8701], ["Al", 0.0866, 0.5539, 0.8377], ["Al", 0.638, 0.4439, 0.9397], ["O", 0.2227, 0.5336, 0.8214], ["Al", 0.4707, 0.95, 0.8935], ["O", 0.301, 0.3342, 0.7417], ["O", 0.6012, 0.3409, 0.8059], ["Al", 0.9483, 0.6479, 0.9368], ["O", 0.3515, 0.6557, 0.962], ["O", 0.8536, 0.7062, 0.6494], ["O", 0.6561, 0.3255, 0.964], ["Mg", 0.2424, 0.7144, 0.737], ["Al", 0.4714, 0.34, 0.734], ["O", 0.6489, 0.0262, 0.9115], ["O", 0.4559, 0.8634, 0.8067], ["O", 0.8054, 0.3353, 0.7608], ["O", 0.8608, 0.5658, 0.6997], ["O", 0.8895, 0.996, 0.9084], ["Al", 0.7561, 0.6322, 0.7173], ["O", 0.3592, 0.8953, 0.7597], ["O", 0.6604, 0.8361, 0.6503], ["O", 0.8052, 0.4944, 0.9167], ["Al", 0.6563, 0.2002, 0.7395], ["O", 0.0162, 0.5147, 0.6515], ["O", 0.609, 0.5185, 0.7403], ["O", 0.1992, 0.1409, 0.9097], ["O", 0.5181, 0.0374, 0.6528], ["O", 0.4897, 0.0141, 0.858], ["Al", 0.7469, 0.3199, 0.7997], ["O", 0.1608, 0.3253, 0.6486], ["O", 0.1503, 0.8395, 0.6512], ["Mg", 0.6499, 0.6831, 0.7699], ["Al", 0.375, 0.1855, 0.8962], ["O", 0.3344, 0.1587, 0.9644], ["O", 0.2496, 0.2755, 0.811], ["O", 0.8517, 0.0025, 0.694], ["O", 0.4883, 0.5009, 0.6489], ["Mg", 0.3164, 0.3289, 0.9391], ["O", 0.1185, 0.0063, 0.7511], ["O", 0.667, 0.8591, 0.9633], ["Al", 0.1089, 0.3875, 0.8906], ["O", 0.4975, 0.2038, 0.7491], ["O", 0.2219, 0.9614, 0.8026], ["O", 0.1539, 0.6681, 0.6973], ["Al", 0.0184, 0.7051, 0.6797], ["O", 0.9931, 0.861, 0.6946], ["Mg", 0.0165, 0.4775, 0.7726], ["Mg", 0.9121, 0.227, 0.8342], ["O", 0.7465, 0.9903, 0.8519], ["Mg", 0.1575, 0.0166, 0.6716], ["Al", 0.811, 0.0991, 0.8889], ["Al", 0.0875, 0.8706, 0.8307], ["O", 0.1452, 0.3007, 0.9625], ["O", 0.0885, 0.9961, 0.8578], ["Al", 0.5949, 0.9958, 0.8319], ["O", 0.8439, 0.7832, 0.7436], ["O", 0.6688, 0.2007, 0.6991], ["O", 0.8098, 0.6563, 0.961], ["Al", 0.1155, 0.2988, 0.7256], ["Mg", 0.8265, 0.9142, 0.8217], ["O", 0.342, 0.6568, 0.6511], ["Al", 0.2669, 0.817, 0.7986], ["Mg", 0.3164, 0.049, 0.7643], ["O", 0.8458, 0.1726, 0.65], ["O", 0.4952, 0.0012, 0.9653], ["Mg", 0.6852, 0.0333, 0.6785], ["O", 0.7161, 0.1397, 0.806], ["O", 0.163, 0.4659, 0.7475], ["Al", 0.8282, 0.8435, 0.6714], ["Al", 0.5464, 0.3724, 0.8398], ["O", 0.9316, 0.4221, 0.8147], ["O", 0.9916, 0.0127, 0.6477], ["Al", 0.518, 0.8742, 0.7676], ["Al", 0.3365, 0.005, 0.9496], ["Al", 0.9713, 0.9758, 0.7253], ["O", 0.1821, 0.8504, 0.9627], ["O", 0.6757, 0.3393, 0.6498], ["Al", 0.4047, 0.6536, 0.9245], ["O", 0.4458, 0.5514, 0.783], ["O", 0.1089, 0.6892, 0.7724], ["Al", 0.5322, 0.2062, 0.6724], ["O", 0.4662, 0.2936, 0.6961], ["O", 0.9835, 0.007, 0.963], ["Mg", 0.4945, 0.5171, 0.8861], ["O", 0.9819, 0.8004, 0.9138], ["O", 0.578, 0.6709, 0.9147], ["O", 0.5035, 0.4748, 0.9628], ["O", 0.3761, 0.2283, 0.8585], ["Al", 0.5011, 0.6412, 0.6729], ["O", 0.9241, 0.8088, 0.8112], ["O", 0.8236, 0.1484, 0.9638], ["O", 0.3405, 0.165, 0.65], ["Al", 0.9987, 0.1784, 0.6718], ["Al", 0.653, 0.0083, 0.9495], ["Mg", 0.848, 0.3852, 0.6815], ["Al", 0.8068, 0.0731, 0.7751], ["Al", 0.3562, 0.5293, 0.7483], ["O", 0.6592, 0.0413, 0.7493], ["Al", 0.1985, 0.1935, 0.847], ["O", 0.6958, 0.4368, 0.8628], ["O", 0.9703, 0.1412, 0.7459], ["Mg", 0.0077, 0.8091, 0.7715], ["Mg", 0.3282, 0.335, 0.6753], ["Mg", 0.1178, 0.1582, 0.7793], ["O", 0.0306, 0.3465, 0.6945], ["Al", 0.8232, 0.4124, 0.882], ["O", 0.1334, 0.1719, 0.6965], ["O", 0.9713, 0.2554, 0.9132], ["O", 0.2897, 0.4719, 0.9068], ["O", 0.3891, 0.0426, 0.9121], ["Al", 0.346, 0.4732, 0.8155], ["O", 0.1436, 0.739, 0.8331], ["O", 0.0028, 0.5501, 0.9613], ["O", 0.4902, 0.3559, 0.9128], ["Al", 0.0427, 0.9742, 0.8988], ["O", 0.4792, 0.4985, 0.8427], ["O", 0.6932, 0.8787, 0.7843], ["Mg", 0.7731, 0.8007, 0.9319]]}, "structure_after_r2scan": {"lattice_angstrom": [[9.228, 5.328, 0.0], [-9.228, 5.328, 0.0], [0.0, 0.0, 44.679]], "sites_fractional": [["Si", 0.0037, 0.5037, 0.6143], ["Si", 0.1648, 0.8347, 0.6145], ["Si", 0.9994, 0.0028, 0.6109], ["Si", 0.1671, 0.3346, 0.6121], ["Si", 0.3352, 0.6673, 0.6143], ["Si", 0.3346, 0.1671, 0.6127], ["Si", 0.4994, 0.5005, 0.6126], ["Si", 0.665, 0.8356, 0.6128], ["Si", 0.5023, 0.0075, 0.6156], ["Si", 0.6712, 0.3383, 0.6135], ["Si", 0.8364, 0.6746, 0.6135], ["Si", 0.8355, 0.1699, 0.6129], ["C", 0.1691, 0.6696, 0.6005], ["C", 0.3339, 0.9999, 0.6002], ["C", 0.1685, 0.1686, 0.5986], ["C", 0.3335, 0.5016, 0.5987], ["C", 0.4993, 0.8377, 0.6008], ["C", 0.502, 0.3347, 0.5995], ["C", 0.6665, 0.6688, 0.5995], ["C", 0.8316, 0.0015, 0.5986], ["C", 0.6687, 0.1697, 0.5997], ["C", 0.8371, 0.5057, 0.6005], ["C", 0.0022, 0.8372, 0.5984], ["C", 0.0008, 0.3364, 0.5992], ["Si", 0.1672, 0.6672, 0.5576], ["Si", 0.3334, 0.9994, 0.5575], ["Si", 0.1674, 0.1669, 0.5566], ["Si", 0.3331, 0.5003, 0.5569], ["Si", 0.4995, 0.8343, 0.5576], ["Si", 0.5003, 0.3334, 0.5571], ["Si", 0.6667, 0.667, 0.5571], ["Si", 0.8324, 0.9999, 0.5566], ["Si", 0.6668, 0.1668, 0.5573], ["Si", 0.8342, 0.5011, 0.5575], ["Si", 0.0006, 0.8339, 0.5567], ["Si", 0.9999, 0.3341, 0.557], ["C", 0.1667, 0.5, 0.543], ["C", 0.3333, 0.8333, 0.543], ["C", 0.1667, 1.0, 0.543], ["C", 0.3333, 0.3333, 0.543], ["C", 0.5, 0.6667, 0.543], ["C", 0.5, 0.1667, 0.543], ["C", 0.6667, 0.5, 0.543], ["C", 0.8333, 0.8333, 0.543], ["C", 0.6667, 1.0, 0.543], ["C", 0.8333, 0.3333, 0.543], ["C", 0.0, 0.6667, 0.543], ["C", 0.0, 0.1667, 0.543], ["Si", 0.1667, 0.5, 0.5007], ["Si", 0.3333, 0.8333, 0.5007], ["Si", 0.1667, 1.0, 0.5007], ["Si", 0.3333, 0.3333, 0.5007], ["Si", 0.5, 0.6667, 0.5007], ["Si", 0.5, 0.1667, 0.5007], ["Si", 0.6667, 0.5, 0.5007], ["Si", 0.8333, 0.8333, 0.5007], ["Si", 0.6667, 1.0, 0.5007], ["Si", 0.8333, 0.3333, 0.5007], ["Si", 0.0, 0.6667, 0.5007], ["Si", 0.0, 0.1667, 0.5007], ["C", 0.1667, 0.6667, 0.4865], ["C", 0.3333, 0.0, 0.4865], ["C", 0.1667, 0.1667, 0.4865], ["C", 0.3333, 0.5, 0.4865], ["C", 0.5, 0.8333, 0.4865], ["C", 0.5, 0.3333, 0.4865], ["C", 0.6667, 0.6667, 0.4865], ["C", 0.8333, 0.0, 0.4865], ["C", 0.6667, 0.1667, 0.4865], ["C", 0.8333, 0.5, 0.4865], ["C", 0.0, 0.8333, 0.4865], ["C", 0.0, 0.3333, 0.4865], ["Si", 0.1667, 0.6667, 0.4443], ["Si", 0.3333, 0.0, 0.4443], ["Si", 0.1667, 0.1667, 0.4443], ["Si", 0.3333, 0.5, 0.4443], ["Si", 0.5, 0.8333, 0.4443], ["Si", 0.5, 0.3333, 0.4443], ["Si", 0.6667, 0.6667, 0.4443], ["Si", 0.8333, 0.0, 0.4443], ["Si", 0.6667, 0.1667, 0.4443], ["Si", 0.8333, 0.5, 0.4443], ["Si", 0.0, 0.8333, 0.4443], ["Si", 0.0, 0.3333, 0.4443], ["C", 1.0, 0.5, 0.4303], ["C", 0.1667, 0.8333, 0.4303], ["C", 0.0, 0.0, 0.4303], ["C", 0.1667, 0.3333, 0.4303], ["C", 0.3333, 0.6667, 0.4303], ["C", 0.3333, 0.1667, 0.4303], ["C", 0.5, 0.5, 0.4303], ["C", 0.6667, 0.8333, 0.4303], ["C", 0.5, 1.0, 0.4303], ["C", 0.6667, 0.3333, 0.4303], ["C", 0.8333, 0.6667, 0.4303], ["C", 0.8333, 0.1667, 0.4303], ["Si", 1.0, 0.5, 0.3879], ["Si", 0.1667, 0.8333, 0.3879], ["Si", 0.0, 0.0, 0.3879], ["Si", 0.1667, 0.3333, 0.3879], ["Si", 0.3333, 0.6667, 0.3879], ["Si", 0.3333, 0.1667, 0.3879], ["Si", 0.5, 0.5, 0.3879], ["Si", 0.6667, 0.8333, 0.3879], ["Si", 0.5, 1.0, 0.3879], ["Si", 0.6667, 0.3333, 0.3879], ["Si", 0.8333, 0.6667, 0.3879], ["Si", 0.8333, 0.1667, 0.3879], ["C", 0.1667, 0.6667, 0.3738], ["C", 0.3333, 0.0, 0.3738], ["C", 0.1667, 0.1667, 0.3738], ["C", 0.3333, 0.5, 0.3738], ["C", 0.5, 0.8333, 0.3738], ["C", 0.5, 0.3333, 0.3738], ["C", 0.6667, 0.6667, 0.3738], ["C", 0.8333, 0.0, 0.3738], ["C", 0.6667, 0.1667, 0.3738], ["C", 0.8333, 0.5, 0.3738], ["C", 0.0, 0.8333, 0.3738], ["C", 0.0, 0.3333, 0.3738], ["H", 0.1667, 0.6667, 0.3499], ["H", 0.3333, 0.0, 0.3499], ["H", 0.1667, 0.1667, 0.3499], ["H", 0.3333, 0.5, 0.3499], ["H", 0.5, 0.8333, 0.3499], ["H", 0.5, 0.3333, 0.3499], ["H", 0.6667, 0.6667, 0.3499], ["H", 0.8333, 0.0, 0.3499], ["H", 0.6667, 0.1667, 0.3499], ["H", 0.8333, 0.5, 0.3499], ["H", 0.0, 0.8333, 0.3499], ["H", 0.0, 0.3333, 0.3499], ["Si", 0.9996, 0.5082, 0.9971], ["Si", 0.1672, 0.8306, 0.9996], ["Si", 0.9973, 0.9973, 0.9996], ["Si", 0.162, 0.3265, 0.9995], ["Si", 0.3349, 0.6606, 0.9976], ["Si", 0.3328, 0.165, 0.0016], ["Si", 0.4983, 0.4921, 0.9992], ["Si", 0.6655, 0.8339, 0.0006], ["Si", 0.4972, 0.9964, 0.0035], ["Si", 0.6637, 0.329, 0.0004], ["Si", 0.8269, 0.6613, 0.9991], ["Si", 0.8321, 0.1641, 0.0016], ["C", 0.1695, 0.6654, 0.013], ["C", 0.3314, 0.9976, 0.0151], ["C", 0.1644, 0.1627, 0.0144], ["C", 0.3311, 0.4935, 0.0128], ["C", 0.4977, 0.8291, 0.0143], ["C", 0.499, 0.3299, 0.0153], ["C", 0.6632, 0.6646, 0.0129], ["C", 0.8329, 0.9982, 0.0151], ["C", 0.6659, 0.1638, 0.0147], ["C", 0.831, 0.4984, 0.0136], ["C", 0.997, 0.8287, 0.0124], ["C", 0.9984, 0.3358, 0.012], ["Si", 0.1673, 0.6662, 0.0555], ["Si", 0.3326, 0.9993, 0.0569], ["Si", 0.1663, 0.1661, 0.0563], ["Si", 0.3327, 0.4985, 0.0556], ["Si", 0.4991, 0.8319, 0.0565], ["Si", 0.4997, 0.333, 0.0567], ["Si", 0.666, 0.6662, 0.0558], ["Si", 0.8333, 0.9996, 0.0567], ["Si", 0.6669, 0.1666, 0.0568], ["Si", 0.8332, 0.5001, 0.0558], ["Si", 0.9992, 0.8322, 0.0556], ["Si", 1.0, 0.3347, 0.0555], ["C", 0.1667, 0.5, 0.0703], ["C", 0.3333, 0.8333, 0.0703], ["C", 0.1667, 1.0, 0.0703], ["C", 0.3333, 0.3333, 0.0703], ["C", 0.5, 0.6667, 0.0703], ["C", 0.5, 0.1667, 0.0703], ["C", 0.6667, 0.5, 0.0703], ["C", 0.8333, 0.8333, 0.0703], ["C", 0.6667, 1.0, 0.0703], ["C", 0.8333, 0.3333, 0.0703], ["C", 0.0, 0.6667, 0.0703], ["C", 0.0, 0.1667, 0.0703], ["Si", 0.1667, 0.5, 0.1127], ["Si", 0.3333, 0.8333, 0.1127], ["Si", 0.1667, 1.0, 0.1127], ["Si", 0.3333, 0.3333, 0.1127], ["Si", 0.5, 0.6667, 0.1127], ["Si", 0.5, 0.1667, 0.1127], ["Si", 0.6667, 0.5, 0.1127], ["Si", 0.8333, 0.8333, 0.1127], ["Si", 0.6667, 1.0, 0.1127], ["Si", 0.8333, 0.3333, 0.1127], ["Si", 0.0, 0.6667, 0.1127], ["Si", 0.0, 0.1667, 0.1127], ["C", 0.1667, 0.6667, 0.1268], ["C", 0.3333, 0.0, 0.1268], ["C", 0.1667, 0.1667, 0.1268], ["C", 0.3333, 0.5, 0.1268], ["C", 0.5, 0.8333, 0.1268], ["C", 0.5, 0.3333, 0.1268], ["C", 0.6667, 0.6667, 0.1268], ["C", 0.8333, 0.0, 0.1268], ["C", 0.6667, 0.1667, 0.1268], ["C", 0.8333, 0.5, 0.1268], ["C", 0.0, 0.8333, 0.1268], ["C", 0.0, 0.3333, 0.1268], ["Si", 0.1667, 0.6667, 0.1691], ["Si", 0.3333, 0.0, 0.1691], ["Si", 0.1667, 0.1667, 0.1691], ["Si", 0.3333, 0.5, 0.1691], ["Si", 0.5, 0.8333, 0.1691], ["Si", 0.5, 0.3333, 0.1691], ["Si", 0.6667, 0.6667, 0.1691], ["Si", 0.8333, 0.0, 0.1691], ["Si", 0.6667, 0.1667, 0.1691], ["Si", 0.8333, 0.5, 0.1691], ["Si", 0.0, 0.8333, 0.1691], ["Si", 0.0, 0.3333, 0.1691], ["C", 1.0, 0.5, 0.183], ["C", 0.1667, 0.8333, 0.183], ["C", 0.0, 0.0, 0.183], ["C", 0.1667, 0.3333, 0.183], ["C", 0.3333, 0.6667, 0.183], ["C", 0.3333, 0.1667, 0.183], ["C", 0.5, 0.5, 0.183], ["C", 0.6667, 0.8333, 0.183], ["C", 0.5, 1.0, 0.183], ["C", 0.6667, 0.3333, 0.183], ["C", 0.8333, 0.6667, 0.183], ["C", 0.8333, 0.1667, 0.183], ["Si", 1.0, 0.5, 0.2254], ["Si", 0.1667, 0.8333, 0.2254], ["Si", 0.0, 0.0, 0.2254], ["Si", 0.1667, 0.3333, 0.2254], ["Si", 0.3333, 0.6667, 0.2254], ["Si", 0.3333, 0.1667, 0.2254], ["Si", 0.5, 0.5, 0.2254], ["Si", 0.6667, 0.8333, 0.2254], ["Si", 0.5, 1.0, 0.2254], ["Si", 0.6667, 0.3333, 0.2254], ["Si", 0.8333, 0.6667, 0.2254], ["Si", 0.8333, 0.1667, 0.2254], ["C", 0.1667, 0.6667, 0.2395], ["C", 0.3333, 0.0, 0.2395], ["C", 0.1667, 0.1667, 0.2395], ["C", 0.3333, 0.5, 0.2395], ["C", 0.5, 0.8333, 0.2395], ["C", 0.5, 0.3333, 0.2395], ["C", 0.6667, 0.6667, 0.2395], ["C", 0.8333, 0.0, 0.2395], ["C", 0.6667, 0.1667, 0.2395], ["C", 0.8333, 0.5, 0.2395], ["C", 0.0, 0.8333, 0.2395], ["C", 0.0, 0.3333, 0.2395], ["H", 0.1667, 0.6667, 0.2635], ["H", 0.3333, 0.0, 0.2635], ["H", 0.1667, 0.1667, 0.2635], ["H", 0.3333, 0.5, 0.2635], ["H", 0.5, 0.8333, 0.2635], ["H", 0.5, 0.3333, 0.2635], ["H", 0.6667, 0.6667, 0.2635], ["H", 0.8333, 0.0, 0.2635], ["H", 0.6667, 0.1667, 0.2635], ["H", 0.8333, 0.5, 0.2635], ["H", 0.0, 0.8333, 0.2635], ["H", 0.0, 0.3333, 0.2635], ["Al", 0.9841, 0.1512, 0.9443], ["Al", 0.1789, 0.5259, 0.6779], ["O", 0.9425, 0.0954, 0.803], ["O", 0.669, 0.694, 0.6924], ["O", 0.0943, 0.2551, 0.8605], ["O", 0.3361, 0.5138, 0.6955], ["O", 0.0302, 0.4834, 0.8759], ["O", 0.4392, 0.7062, 0.7435], ["O", 0.3747, 0.7641, 0.9047], ["O", 0.8045, 0.2299, 0.8703], ["Al", 0.0875, 0.5413, 0.8382], ["Al", 0.6347, 0.4347, 0.9397], ["O", 0.225, 0.5202, 0.8233], ["Al", 0.4696, 0.9385, 0.8935], ["O", 0.3005, 0.3255, 0.7418], ["O", 0.5992, 0.326, 0.8061], ["Al", 0.943, 0.6359, 0.9368], ["O", 0.3526, 0.6531, 0.9621], ["O", 0.8515, 0.7038, 0.6494], ["O", 0.6559, 0.3211, 0.9646], ["Mg", 0.2413, 0.7035, 0.7373], ["Al", 0.4699, 0.3304, 0.7339], ["O", 0.6473, 0.0137, 0.9115], ["O", 0.4546, 0.8525, 0.807], ["O", 0.803, 0.3245, 0.7613], ["O", 0.8599, 0.5605, 0.6993], ["O", 0.8867, 0.9818, 0.9081], ["Al", 0.7533, 0.6246, 0.7169], ["O", 0.3581, 0.885, 0.7599], ["O", 0.6616, 0.8347, 0.6503], ["O", 0.8021, 0.4828, 0.9169], ["Al", 0.6553, 0.1908, 0.7397], ["O", 0.0152, 0.51, 0.6516], ["O", 0.6088, 0.5086, 0.74], ["O", 0.1991, 0.1273, 0.9098], ["O", 0.5169, 0.0343, 0.6529], ["O", 0.4903, 0.0042, 0.8583], ["Al", 0.7467, 0.3075, 0.8004], ["O", 0.1594, 0.3245, 0.6488], ["O", 0.1493, 0.8349, 0.6513], ["Mg", 0.6455, 0.6716, 0.7696], ["Al", 0.3751, 0.1737, 0.8962], ["O", 0.3349, 0.1551, 0.9647], ["O", 0.2477, 0.2611, 0.8113], ["O", 0.8521, 0.998, 0.6939], ["O", 0.4885, 0.4977, 0.6491], ["Mg", 0.3153, 0.318, 0.9394], ["O", 0.1174, 0.9951, 0.751], ["O", 0.6678, 0.8551, 0.9637], ["Al", 0.1083, 0.3736, 0.8905], ["O", 0.4955, 0.1933, 0.7487], ["O", 0.2193, 0.9488, 0.803], ["O", 0.1528, 0.661, 0.6975], ["Al", 0.0188, 0.7002, 0.6798], ["O", 0.9927, 0.8559, 0.6945], ["Mg", 0.0111, 0.4668, 0.7723], ["Mg", 0.9124, 0.2133, 0.8343], ["O", 0.744, 0.9754, 0.8519], ["Mg", 0.1574, 0.0125, 0.6717], ["Al", 0.8091, 0.0837, 0.8888], ["Al", 0.0844, 0.8555, 0.8309], ["O", 0.1458, 0.2976, 0.9628], ["O", 0.086, 0.9814, 0.858], ["Al", 0.5941, 0.9837, 0.8321], ["O", 0.8422, 0.7744, 0.7435], ["O", 0.6701, 0.1949, 0.6993], ["O", 0.809, 0.65, 0.9613], ["Al", 0.114, 0.2893, 0.7256], ["Mg", 0.8242, 0.8995, 0.8215], ["O", 0.3419, 0.6542, 0.6513], ["Al", 0.2659, 0.8061, 0.7987], ["Mg", 0.3161, 0.0394, 0.7649], ["O", 0.8459, 0.1697, 0.6501], ["O", 0.4969, 0.9987, 0.9655], ["Mg", 0.6863, 0.0283, 0.6778], ["O", 0.7168, 0.1278, 0.8065], ["O", 0.1592, 0.4528, 0.7483], ["Al", 0.8265, 0.8392, 0.6714], ["Al", 0.5451, 0.3562, 0.8401], ["O", 0.9329, 0.4095, 0.8149], ["O", 0.9921, 0.0104, 0.6478], ["Al", 0.5168, 0.8638, 0.7679], ["Al", 0.3386, 0.0022, 0.9499], ["Al", 0.9693, 0.9657, 0.7257], ["O", 0.1857, 0.8493, 0.9632], ["O", 0.6755, 0.3359, 0.6501], ["Al", 0.4024, 0.6435, 0.9247], ["O", 0.4445, 0.5374, 0.784], ["O", 0.108, 0.6781, 0.7725], ["Al", 0.5353, 0.2021, 0.6728], ["O", 0.4652, 0.2858, 0.696], ["O", 0.984, 0.0039, 0.9633], ["Mg", 0.4934, 0.5068, 0.8864], ["O", 0.9805, 0.7888, 0.9141], ["O", 0.5761, 0.6602, 0.9151], ["O", 0.502, 0.4687, 0.9629], ["O", 0.3743, 0.2121, 0.8585], ["Al", 0.4975, 0.6349, 0.6732], ["O", 0.9216, 0.7936, 0.8112], ["O", 0.8225, 0.1441, 0.964], ["O", 0.3367, 0.1624, 0.6497], ["Al", 0.9984, 0.1737, 0.6717], ["Al", 0.6527, 0.0026, 0.9496], ["Mg", 0.8493, 0.3794, 0.6815], ["Al", 0.8054, 0.0609, 0.7751], ["Al", 0.3517, 0.5162, 0.7502], ["O", 0.6571, 0.0315, 0.7497], ["Al", 0.1971, 0.1778, 0.8471], ["O", 0.694, 0.4179, 0.8631], ["O", 0.9692, 0.1298, 0.746], ["Mg", 0.006, 0.7975, 0.7714], ["Mg", 0.3283, 0.3295, 0.6747], ["Mg", 0.1163, 0.1466, 0.7794], ["O", 0.0278, 0.3392, 0.6949], ["Al", 0.8229, 0.3974, 0.8825], ["O", 0.1345, 0.1683, 0.6963], ["O", 0.9712, 0.243, 0.9133], ["O", 0.288, 0.4602, 0.9073], ["O", 0.3927, 0.0342, 0.9125], ["Al", 0.3457, 0.4582, 0.8165], ["O", 0.1422, 0.7254, 0.8331], ["O", 0.0024, 0.546, 0.9617], ["O", 0.4878, 0.3444, 0.913], ["Al", 0.0407, 0.9621, 0.8991], ["O", 0.4788, 0.4825, 0.8434], ["O", 0.6908, 0.8665, 0.7841], ["Mg", 0.7708, 0.7916, 0.9322]]}, "definitions": "The barrier for holes is the channel's valence edge less the insulator's, and that for electrons is the insulator's conduction edge less the channel's. By our own rule, the glass's valence edge passes over one filled level for every 20 anions, which in oxides usually puts it 0.2 to 0.7 eV under the highest, and with nitrogen can put it further. Its conduction edge passes over up to as many empty levels that are spread over fewer than ten atoms.", "notes_on_the_results": {"known_limit": "Against 12 measured cases on GaN and SiC, ten of this method's conduction edges were within about 0.8 eV, as often high as low. MgO's was about 3 eV too low, and that of an oxide of Al and Ti 1.5 eV too high. So a change in the barrier for electrons between insulators was no better than predicting none. "}, "run_times": ["r²SCAN and HSE06 on the channel's crystal (8 atoms): 8 s on 16 vCPUs (Intel Xeon).", "melt, quench and vibrations of the glass with PET-MAD, 6 runs (127 atoms): 1,155 to 2,069 s each on 4 vCPUs (AMD EPYC, Intel Xeon).", "r²SCAN relaxation of the glass in the DFT code, 6 runs (127 atoms): 81 to 301 s each on 16 vCPUs (AMD EPYC, Intel Xeon).", "levels of the glass in the DFT code, once with HSE06 and twice with dielectric-dependent PBE0, 6 runs (127 atoms): 262 to 543 s each on 16 vCPUs (Intel Xeon).", "melt and quench of the insulator on the channel with PET-MAD, 10 runs (295 atoms): 669 to 1,123 s each on 16 vCPUs (AMD EPYC, Intel Xeon).", "r²SCAN relaxation of the stack in the DFT code, 10 runs (391 atoms): 143 to 225 s each on 16 vCPUs (AMD EPYC, Intel Xeon)."]}